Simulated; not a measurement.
{"formula": "BaSr2F8", "space_group": "Cm", "property": "magnetic ground state among collinear orders", "method": {"name": "r²SCAN", "program": "dft", "known_error": "On insulators without a U in our tests, it told rightly whether a magnet has a net moment or is an antiferromagnet in 124 of 135, missed measured ordered moments by 0.4 μB on average, and gave an order to 9 of 22 that really have none. Its competing phases and elements may have used any of our builds. Put on one zero, their energies agreed within 0.13 meV per atom in nine of ten, but about one magnetic run in fifty ended in another state."}, "notes": ["The moments are spins alone, and a site's is that within a sphere whose radius is about 0.4 of its atom's shortest bond.", "A label such as F1 counts that element's sites, in the structure's order.", "Where the moments lie on non-metals, the gap in r²SCAN can be far narrower than a hybrid functional's."], "caution": "Some of these results are doubtful; see the notes after them.", "structure": {"cell": {"a": 7.484, "b": 11.057, "c": 4.269, "beta": 95.5}, "sites": [["Ba", "2a", 0, 0, 0], ["Sr", "4b", 0.0413, 0.316, 0.4927], ["F", "2a", 0.4524, 0, 0.1429], ["F", "2a", 0.6298, 0, 0.838], ["F", "4b", 0.0985, 0.2299, 0.0045], ["F", "4b", 0.2333, 0.0885, 0.5423], ["F", "4b", 0.3563, 0.3666, 0.479]], "relaxed_in": "r²SCAN", "starting_structure": "a calculated one from the Alexandria database"}, "values": {"magnetic_order": "ferromagnetic", "kind_of_order_is_decided_in_this_method": false, "net_moment_μB_per_formula_unit": 2.0, "magnetisation_T": 0.13, "site_moments_μB": {"F1": 0.5, "F2": 0.43, "F4": 0.48}}, "ground_state": {"method": "r²SCAN", "program": "dft", "energy_above_hull_meV_per_atom": 71}, "notes_on_the_results": {"notes": ["The lowest orders that were compared lie within 1 meV per magnetic atom of each other, so in this method the crystal would order only below about 10 K, if at all, unless other pairs of spins couple more strongly.", "The magnetic order is undecided, since the lowest states are too close to rank with confidence. One of them has opposed spins and no net moment, and the values are for another.", "This is the lowest state found from 18 collinear starts. With the full k-points, and relaxed only where that promised a gain, the best other state, in which the share of pairs that are opposed is none of F1–F4 at 2.66 Å, all at 3.07 Å and all of F2–F4 at 4.80 Å, lies 0.1 meV per magnetic atom higher. The atoms that count as magnetic here are half of the F."]}}